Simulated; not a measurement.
{"title": "Ge₂H₆(g) → GeH₃* + GeH₃*, at neighbouring atoms of two dimers in one row (bare Si and bare Si) on otherwise H-covered Si(001)-2×1", "sort": "dissociative adsorption", "process": "epitaxy on Si from the vapour, or its doping, pretreatment or contamination", "equation": "Ge₂H₆(g) → GeH₃* + GeH₃*", "surface": "H-covered Si(001)-2×1: rows of dimers, eight to a cell. Each dangling bond bears H, except at the reacting site. The site is neighbouring atoms of two dimers in one row (Si and Si), which are bare. What it costs to uncover a site isn't counted. In the equation, * marks a group on the surface.", "molecules": ["digermane"], "series": [{"series": "dissociative adsorption, as the site changes (reaction: Ge₂H₆(g) → GeH₃* + GeH₃*; crystal: Si; face: (001)-2×1; cover of the other sites: H)", "what_changes": "the site", "here": "at neighbouring atoms of two dimers in one row (bare Si and bare Si)"}, {"series": "dissociative adsorption, as the site's atoms change (reaction: Ge₂H₆(g) → GeH₃* + GeH₃*; crystal: Si; face: (001)-2×1; cover of the other sites: H; site: neighbouring atoms of two dimers in one row)", "what_changes": "the site's atoms", "here": "at neighbouring atoms of two dimers in one row (bare Si and bare Si)"}, {"series": "dissociative adsorption, as the reaction changes (crystal: Si; face: (001)-2×1; cover of the other sites: H; at neighbouring atoms of two dimers in one row (bare Si and bare Si))", "what_changes": "the reaction", "here": "Ge₂H₆(g) → GeH₃* + GeH₃*"}], "method": {"slab": "The slab has 7 atomic layers, and was built at the bulk's r²SCAN+rVV10 lattice constants. Its lowest two layers are held, as is the underside's ending of H. The top's reconstruction and cover were chosen, and weren't tested against others. For this record DFT relaxed all but the 64 held atoms of the slab's 158 (Si₁₁₂H₄₆), in a periodic cell of 15.37 by 15.37 Å at 90° (2.36 nm²) that is 27.5 Å high.", "dft": "Plane-wave PAW DFT in our DFT code, with a cutoff of 510 eV (around which the plane waves fade out), the single k-point (0.25, 0.25), Gaussian smearing of 0.02 eV and a dipole correction. Each gas is one molecule in a box, at the same cutoff. Structures were converged on r²SCAN+rVV10's own forces, to 0.03 eV/Å unless a doubt says otherwise, by our optimiser, in which a learned potential only chooses the next point. Each energy is then a single point with a search for lower electronic states, magnetic ones included. The values in HSE06-D3(BJ), rev-vdW-DF2 and RPBE are such single points on r²SCAN+rVV10's structures, and not those methods' own minima or saddles. RPBE has no dispersion term, so can put a state that dispersion binds, as it does a large adsorbed molecule, far too high.", "search": "Paths were searched with the potential PET-MAD (PET-MAD-S 1.6, learned from r²SCAN without spin), with D3(BJ) added. From 2 choices of reacting atoms it relaxed 112 poses with the bonds half made, tried to climb from 16 of them to saddles, and drove the bonds from 10 other starts, and found 4 paths, repeats included. 3 of the lowest paths were then tried in DFT. The record gives one that runs downhill from the gas if there is one, and otherwise the lowest, preferring those without side reactions. Each saddle has a negative curvature in DFT, and was followed down on both sides. A lower path, or another reaction altogether, may exist. Any barrier between the gas and the path's start wasn't searched for in DFT.", "zero_point_terms": "They are harmonic, from the vibrations of 17 atoms at and around the reacting bonds, with all the others held. Each is for r²SCAN+rVV10's own states, and needn't suit a method whose value is between others."}, "known_errors": ["This sort of step missed our check against measurements. Against 3 measured activation energies of hydrides' and HCl's sticking on Si(001) and Ge(001), with zero-point terms added and the lowest of our mechanisms for each, r²SCAN+rVV10 was off by 0.33 eV on average (98% of their mean size), and too low in each. On the same structures the error was 0.26 eV (77%) in HSE06-D3(BJ), 0.21 eV (62%) in rev-vdW-DF2, 0.19 eV (57%) in RPBE. An apparent activation energy of sticking is only a rough measure of the saddle's energy from the gas.", "In 94 random steps of this kind, a second search with two to four times the tries found a path more than 0.1 eV lower, or one with no barrier, in 6, where barriers averaged 1.0 eV. Six slower ones hadn't ended, and neither search can find a mechanism that wasn't among its routes.", "On our structures, mostly of non-metals, VASP's single points repeated 133 of r²SCAN+rVV10's barriers to 0.008 eV on average (1% of their mean size), and 159 reaction energies to 0.012 eV (1%). A finer k-mesh moved such values by under 0.01 eV on average (under 1%), and by 0.17 eV at most.", "Energies are electronic ones, extrapolated to no smearing, with no zero-point, thermal or entropy terms and no spin–orbit coupling. They hold for this slab and coverage, and the slab's size wasn't varied for this case."], "doubts": ["Some of these results are doubtful; see the notes after them."], "reacting_bonds": {"site_and_mechanism": "GeH₃ goes to a surface Si atom and GeH₃ to the other", "bonds_to_form": ["Ge159–Si15", "Ge160–Si11"], "bonds_to_break": ["Ge159–Ge160"]}, "outcome": "One saddle was found on the path.", "values": [{"quantity": "barrier", "definition": "The energy of the saddle less that of the adsorbed complex. The path itself starts 0.04 eV above the latter, and no barrier between those two was calculated.", "eV": {"r²SCAN+rVV10": 0.5, "HSE06-D3(BJ)": 0.55, "rev-vdW-DF2": 0.31, "RPBE": 0.4}, "agreement": "The slab's 3 methods with dispersion span 0.24 eV, or 48% of r²SCAN+rVV10's value.", "zero_point_term_to_add_eV": {"r²SCAN+rVV10": -0.01}}, {"quantity": "saddle's energy from the gas", "definition": "The energy of the saddle less that of the reactants apart. It's negative where the saddle lies below the gas's level.", "eV": {"r²SCAN+rVV10": 0.07, "HSE06-D3(BJ)": -0.11, "rev-vdW-DF2": -0.13, "RPBE": 0.72}, "agreement": "The slab's 3 methods with dispersion disagree on the sign, and span 0.20 eV. RPBE, without dispersion, has the same sign as r²SCAN+rVV10.", "zero_point_term_to_add_eV": {"r²SCAN+rVV10": 0.0}}, {"quantity": "reverse barrier", "definition": "The energy of the saddle less that of the path's end.", "eV": {"r²SCAN+rVV10": 2.8, "HSE06-D3(BJ)": 2.87, "rev-vdW-DF2": 2.58, "RPBE": 2.78}, "agreement": "The slab's 3 methods with dispersion span 0.29 eV, or 10% of r²SCAN+rVV10's value.", "zero_point_term_to_add_eV": {"r²SCAN+rVV10": -0.03}}, {"quantity": "largest rise", "definition": "Each method's own largest rise from one state to a later one, between the reactants and the products, among the states that it calculated. In r²SCAN+rVV10 it's from the adsorbed complex to the saddle.", "eV": {"r²SCAN+rVV10": 0.5, "HSE06-D3(BJ)": 0.55, "rev-vdW-DF2": 0.31, "RPBE": 0.72}, "agreement": "The slab's 3 methods with dispersion span 0.24 eV, or 48% of r²SCAN+rVV10's value.", "zero_point_term_to_add_eV": {"r²SCAN+rVV10": -0.01}}, {"quantity": "adsorption energy", "definition": "The energy of the adsorbed complex less that of the reactants apart. It's negative where the gas binds, before it reacts. Only places near the reacting sites were searched.", "eV": {"r²SCAN+rVV10": -0.43, "HSE06-D3(BJ)": -0.65, "rev-vdW-DF2": -0.45, "RPBE": 0.33}, "agreement": "The slab's 3 methods with dispersion agree on the sign, and span 0.22 eV, or 51% of r²SCAN+rVV10's value. RPBE, without dispersion, has the opposite sign to r²SCAN+rVV10.", "zero_point_term_to_add_eV": {"r²SCAN+rVV10": 0.01}}, {"quantity": "reaction energy", "definition": "The energy of the path's end less that of the reactants apart. It's negative where the step releases energy. The product is the minimum in which this path ends, and may not be the lowest.", "eV": {"r²SCAN+rVV10": -2.72, "HSE06-D3(BJ)": -2.98, "rev-vdW-DF2": -2.71, "RPBE": -2.05}, "agreement": "The slab's 3 methods with dispersion agree on the sign, and span 0.27 eV, or 10% of r²SCAN+rVV10's value. RPBE, without dispersion, has the same sign as r²SCAN+rVV10.", "zero_point_term_to_add_eV": {"r²SCAN+rVV10": 0.04}}], "rate_constants": {"about": "log₁₀ of rates in s⁻¹ over one saddle at one site, by harmonic transition-state theory. Each takes its method's energies, and r²SCAN+rVV10's quantum vibrations of the atoms that the zero-point terms cover, with those under 50 cm⁻¹ raised to that. The spread is that of the methods with dispersion. It isn't the whole error, since tunnelling, other paths, anharmonic motion and the other atoms' entropy are left out. None is given where a barrier is too low for the theory, or from a molecule that the method binds by under 3kT. They haven't been checked against measurements, and aren't rates of growth or etching.", "tables": [{"of": "From the gas over the saddle. It's for a free site and an ideal gas at 1 Torr, and holds while adsorbed molecules mostly desorb again. None is given where they would mostly fill the site.", "rates": [{"celsius": 400, "log10_per_second": {"r²SCAN+rVV10": 0.3, "HSE06-D3(BJ)": 1.6, "rev-vdW-DF2": 1.8, "RPBE": -4.6}, "spread_in_decades": 1.5}, {"celsius": 600, "log10_per_second": {"r²SCAN+rVV10": 0.6, "HSE06-D3(BJ)": 1.6, "rev-vdW-DF2": 1.8, "RPBE": -3.2}, "spread_in_decades": 1.2}, {"celsius": 800, "log10_per_second": {"r²SCAN+rVV10": 0.8, "HSE06-D3(BJ)": 1.7, "rev-vdW-DF2": 1.8, "RPBE": -2.2}, "spread_in_decades": 1.0}, {"celsius": 1000, "log10_per_second": {"r²SCAN+rVV10": 1.0, "HSE06-D3(BJ)": 1.7, "rev-vdW-DF2": 1.8, "RPBE": -1.6}, "spread_in_decades": 0.8}]}, {"of": "From the adsorbed complex over the saddle. The molecule can desorb instead, so this doesn't rank gases by how readily they react.", "rates": [{"celsius": 400, "log10_per_second": {"r²SCAN+rVV10": 8.1, "HSE06-D3(BJ)": 7.8, "rev-vdW-DF2": 9.5, "RPBE": null}, "spread_in_decades": 1.7}, {"celsius": 600, "log10_per_second": {"r²SCAN+rVV10": 9.0, "HSE06-D3(BJ)": 8.7, "rev-vdW-DF2": 10.0, "RPBE": null}, "spread_in_decades": 1.3}, {"celsius": 800, "log10_per_second": {"r²SCAN+rVV10": 9.5, "HSE06-D3(BJ)": 9.3, "rev-vdW-DF2": 10.4, "RPBE": null}, "spread_in_decades": 1.1}, {"celsius": 1000, "log10_per_second": {"r²SCAN+rVV10": 9.8, "HSE06-D3(BJ)": 9.7, "rev-vdW-DF2": 10.6, "RPBE": null}, "spread_in_decades": 0.9}]}, {"of": "Backwards from the path's end over the saddle.", "rates": [{"celsius": 400, "log10_per_second": {"r²SCAN+rVV10": -8.6, "HSE06-D3(BJ)": -9.1, "rev-vdW-DF2": -7.0, "RPBE": -8.4}, "spread_in_decades": 2.1}, {"celsius": 600, "log10_per_second": {"r²SCAN+rVV10": -3.8, "HSE06-D3(BJ)": -4.3, "rev-vdW-DF2": -2.6, "RPBE": -3.7}, "spread_in_decades": 1.7}, {"celsius": 800, "log10_per_second": {"r²SCAN+rVV10": -0.8, "HSE06-D3(BJ)": -1.2, "rev-vdW-DF2": 0.2, "RPBE": -0.8}, "spread_in_decades": 1.4}, {"celsius": 1000, "log10_per_second": {"r²SCAN+rVV10": 1.2, "HSE06-D3(BJ)": 0.9, "rev-vdW-DF2": 2.0, "RPBE": 1.3}, "spread_in_decades": 1.1}]}]}, "notes": ["HSE06-D3(BJ)'s values are less sure, since the program warned of the saddle (dispersion reference change)."], "states": {"about": "All of these are r²SCAN+rVV10's, unless a key names another method. An atom's number is its place in the cell, and a bonded neighbour is any atom within about 1.3 times the sum of the covalent radii, which at a saddle can be a mere contact. Energies count from the surface before the step, with any arriving gas far away. An imaginary wavenumber is from DFT's curvature along a direction that the optimiser's model gave, so its size is a lower limit. Stiff vibrations are the harmonic ones above 1300 cm⁻¹, of the atoms around the reacting bonds alone. Bader's charges are left out where their basins were doubtful, and on a slab with covalent bonds between like atoms, where their signs can mislead. Löwdin's are on another scale, and are too positive by the electrons that their orbitals miss, as their mean shows. Atoms' moments are Hirshfeld's. A slab's gap and edges are those of the whole thin slab at its k-points, surface states and underside included, so they aren't the material's own. Those points omit Γ, so they can overstate even the slab's gap, and serve only to compare states. Where a molecule has no bound empty level, its LUMO is a state of its box. The dipole is the whole cell's, and is positive where its positive end is on top.", "in_order": [{"state": "the surface before the step", "is": "a minimum", "stiff_vibrations_per_cm": [2157, 2160], "bonded_neighbours_Å": {"Si11": "Si27 2.34, Si23 2.34, Si12 2.40", "Si15": "Si31 2.34, Si27 2.34, Si16 2.40"}, "loewdin_charges_e": {"Si11": 0.03, "Si15": 0.02, "mean of all atoms": 0.04}, "moments_muB": {"cell": 0.0, "Si15": -0.57, "Si11": 0.57}, "gap_eV": {"r²SCAN+rVV10": 1.24, "HSE06-D3(BJ)": 1.55}, "band_edges_from_the_vacuum_eV": {"r²SCAN+rVV10": {"highest_filled": -5.13, "lowest_empty": -3.89}, "HSE06-D3(BJ)": {"highest_filled": -5.3, "lowest_empty": -3.74}}, "dipole_e_Å": 0.19}, {"state": "the arriving gas", "is": "a molecule of Ge₂H₆", "lengths_Å": {"Ge159–Ge160": 2.4}, "stiff_vibrations_per_cm": [2136, 2141, 2145, 2146, 2155, 2156], "bonded_neighbours_Å": {"Ge159": "H166 1.52, H165 1.52, H164 1.52, Ge160 2.40", "Ge160": "H162 1.52, H163 1.52, H161 1.52, Ge159 2.40"}, "loewdin_charges_e": {"Ge159": 0.28, "Ge160": 0.28, "mean of all atoms": 0.04}, "homo_lumo_gap_eV": {"r²SCAN+rVV10": 6.99, "HSE06-D3(BJ)": 7.16}}, {"state": "the adsorbed complex", "is": "a minimum off the path, the lowest that was found with the gas whole, which may lie at another site", "energy_eV": -0.43, "lengths_Å": {"Ge159–Ge160": 2.41, "Ge160–Si15": 3.65, "Ge159–Si15": 3.71}, "stiff_vibrations_per_cm": [2103, 2109, 2115, 2120, 2125, 2137, 2157, 2159], "bonded_neighbours_Å": {"Si15": "Si27 2.34, Si31 2.34, Si16 2.39", "Ge159": "H166 1.53, H165 1.53, H164 1.53, Ge160 2.41", "Ge160": "H161 1.53, H163 1.53, H162 1.53, Ge159 2.41"}, "loewdin_charges_e": {"Si15": 0.02, "Ge159": 0.25, "Ge160": 0.25, "mean of all atoms": 0.04}, "moments_muB": {"cell": 0.0, "Si11": 0.55, "Si15": -0.5}, "gap_eV": {"r²SCAN+rVV10": 1.21, "HSE06-D3(BJ)": 1.52}, "dipole_e_Å": 0.22}, {"state": "the path's start", "is": "a minimum", "energy_eV": -0.39, "lengths_Å": {"Ge159–Si15": 3.8, "Ge160–Si11": 3.77, "Ge159–Ge160": 2.4}}, {"state": "the saddle", "is": "a saddle", "energy_eV": 0.07, "lengths_Å": {"Ge159–Si15": 3.05, "Ge160–Si11": 2.83, "Ge159–Ge160": 2.52}, "angles_deg": {"Ge160–Ge159–Si15": 84, "Ge159–Ge160–Si11": 82}, "imaginary_wavenumber_per_cm": 104, "stiff_vibrations_per_cm": [1979, 2013, 2057, 2092, 2107, 2146, 2154, 2166], "bonded_neighbours_Å": {"Si11": "Si27 2.32, Si23 2.36, Si12 2.41, Ge160 2.83", "Si15": "Si27 2.33, Si31 2.38, Si16 2.42", "Ge159": "H164 1.52, H165 1.53, H166 1.55, Ge160 2.52", "Ge160": "H162 1.53, H163 1.53, H161 1.55, Ge159 2.52, Si11 2.83"}, "loewdin_charges_e": {"Si11": 0.07, "Si15": -0.03, "Ge159": 0.26, "Ge160": 0.23, "mean of all atoms": 0.04}, "gap_eV": {"r²SCAN+rVV10": 1.05, "HSE06-D3(BJ)": 1.32}, "dipole_e_Å": 0.18}, {"state": "the path's end", "is": "a minimum", "energy_eV": -2.72, "lengths_Å": {"Ge159–Si15": 2.38, "Ge160–Si11": 2.38, "Ge159–Ge160": 4.32}, "stiff_vibrations_per_cm": [2115, 2118, 2127, 2131, 2136, 2151, 2154, 2155], "bonded_neighbours_Å": {"Si11": "Si23 2.36, Si27 2.36, Si12 2.41, Ge160 2.38", "Si15": "Si31 2.36, Si27 2.36, Si16 2.41, Ge159 2.38", "Ge159": "H164 1.53, H166 1.53, H165 1.53, Si15 2.38", "Ge160": "H161 1.52, H163 1.53, H162 1.53, Si11 2.38"}, "loewdin_charges_e": {"Si11": 0.03, "Si15": 0.04, "Ge159": 0.24, "Ge160": 0.25, "mean of all atoms": 0.04}, "gap_eV": {"r²SCAN+rVV10": 1.97, "HSE06-D3(BJ)": 2.43}, "dipole_e_Å": 0.2}]}, "structures": {"about": "Positions in Å of the reacting groups and the atoms that hold them, with the vacuum along +z. The slab is periodic in its plane, so two bonded atoms may be printed a cell apart. The minima and saddles are r²SCAN+rVV10's.", "the path's start": "Si11 8.44 7.68 14.91; Si12 10.84 7.68 14.98; Si15 8.43 11.54 14.93; Si16 10.82 11.54 14.98; Si23 7.79 5.75 13.76; Si27 7.77 9.61 13.78; Si31 7.79 13.47 13.76; Ge159 8.29 9.82 18.31; Ge160 6.14 9.05 17.57; H161 5.06 9.52 18.54; H162 5.80 9.60 16.18; H163 6.11 7.53 17.51; H164 9.36 9.59 17.24; H165 8.26 11.30 18.66; H166 8.71 9.03 19.55", "the saddle": "Si11 8.42 7.76 14.90; Si12 10.83 7.69 14.98; Si15 8.40 11.45 15.03; Si16 10.82 11.55 14.96; Si23 7.78 5.77 13.80; Si27 7.81 9.64 13.68; Si31 7.79 13.41 13.83; Ge159 8.72 9.91 17.65; Ge160 6.63 8.71 16.88; H161 5.98 9.45 18.08; H162 5.81 9.18 15.68; H163 6.38 7.24 17.25; H164 10.07 9.72 16.98; H165 8.56 11.24 18.38; H166 8.71 8.86 18.79", "the path's end": "Si11 8.39 7.67 14.99; Si12 10.80 7.68 14.99; Si15 8.40 11.54 15.00; Si16 10.81 11.54 14.98; Si23 7.81 5.76 13.74; Si27 7.79 9.61 13.79; Si31 7.80 13.45 13.76; Ge159 7.60 11.66 17.24; Ge160 7.49 7.34 17.17; H161 7.46 8.60 18.03; H162 6.07 6.80 17.04; H163 8.33 6.29 17.89; H164 8.50 10.86 18.18; H165 7.60 13.11 17.70; H166 6.18 11.11 17.35"}, "notes_on_the_results": {"doubts": ["Another proposed path, which might be lower, came to nothing in DFT. It reacted in another way first."]}, "run_times": ["relaxations with the learned potential PET-MAD and D3(BJ) (158 atoms): 51 s on 8 vCPUs (AMD EPYC).", "r²SCAN+rVV10 relaxation in our DFT code, with the learned potential PET-MAD choosing the steps, 8 runs (158 to 166 atoms): 43 to 987 s each on 16 vCPUs (AMD EPYC, Intel Xeon).", "r²SCAN+rVV10 single point in our DFT code, with a search for lower electronic states, 11 runs (158 to 166 atoms): 148 to 440 s each on 16 vCPUs (AMD EPYC, Intel Xeon).", "search for the step's paths with the learned potential PET-MAD and D3(BJ) (166 atoms): 8,183 s on 16 vCPUs (AMD EPYC).", "r²SCAN+rVV10 relaxation of a molecule in our DFT code, with the learned potential PET-MAD choosing the steps (8 atoms): 21 s on 8 vCPUs (AMD EPYC).", "r²SCAN+rVV10 single point of a molecule in our DFT code, with a search for lower electronic states (8 atoms): 20 s on 8 vCPUs (AMD EPYC).", "r²SCAN+rVV10 search for saddles and their ends in our DFT code, with the learned potential PET-MAD choosing the steps (166 atoms): 19,194 s on 16 vCPUs (AMD EPYC).", "rev-vdW-DF2 single point of a molecule in our DFT code, with a search for lower electronic states (8 atoms): 14 s on 8 vCPUs (AMD EPYC).", "RPBE single point of a molecule in our DFT code, with a search for lower electronic states (8 atoms): 6 s on 8 vCPUs (AMD EPYC).", "HSE06-D3(BJ) single point of a molecule in our DFT code, with a search for lower electronic states (8 atoms): 18 s on 8 vCPUs (AMD EPYC).", "rev-vdW-DF2 single point in our DFT code, with a search for lower electronic states (158 atoms): 150 s on 16 vCPUs (AMD EPYC).", "RPBE single point in our DFT code, with a search for lower electronic states (158 atoms): 111 s on 16 vCPUs (AMD EPYC).", "HSE06-D3(BJ) single point in our DFT code, with a search for lower electronic states (158 atoms): 21 s on one H200.", "rev-vdW-DF2 single points on 3 structures in our DFT code, with a search for lower electronic states (166 atoms): 373 s on 16 vCPUs (AMD EPYC).", "RPBE single points on 3 structures in our DFT code, with a search for lower electronic states (166 atoms): 358 s on 16 vCPUs (AMD EPYC).", "HSE06-D3(BJ) single points on 3 structures in our DFT code, with a search for lower electronic states (166 atoms): 71 s on one H200.", "r²SCAN+rVV10 force constants by finite differences in our DFT code, 4 runs (158 to 166 atoms): 1,741 to 6,081 s each on 16 vCPUs (AMD EPYC).", "r²SCAN+rVV10 force constants by finite differences in our DFT code (8 atoms): 106 s on 8 vCPUs (AMD EPYC)."]}